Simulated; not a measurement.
{"formula": "C36H30Ge2O2", "space_group": "P-1", "property": "band gap", "method": {"name": "HSE06, without phonons or spin–orbit coupling, but for the values that name the coupling", "program": "dft", "known_error": "In our tests on crystals of molecules or rare-gas atoms, HSE06's gap was 2 to 4.6 eV narrower than our G₀W₀'s and 3.8 narrower than one measured band gap, though 0.3 above one edge of absorption."}, "notes": ["HSE06's band edges were sought on its k-mesh, at points where the ground state's bands lie at or near their edges, and where its own levels pointed to a narrower gap. So a place that symmetry doesn't fix is usually taken from those bands, and is only rough.", "Coordinates of k are in the reciprocal axes of the conventional cell."], "values": {"band_gap_eV": 4.93, "gap_type": "direct", "valence_top_at": "near k = (0.13, 0.56, 0.16)", "conduction_bottom_at": "near k = (0.13, 0.56, 0.16)", "least_direct_gap_eV": 4.93, "band_gap_with_spin_orbit_eV": 4.93}, "structure": {"cell": {"a": 8.47, "b": 9.434, "c": 11.097, "alpha": 65.43, "beta": 88.66, "gamma": 66.56}, "sites": [["Ge", "2i", 0.1739, 0.3679, 0.183], ["H", "2i", 0.0433, 0.2542, 0.8881], ["H", "2i", 0.043, 0.4496, 0.4127], ["H", "2i", 0.0251, 0.9718, 0.1243], ["H", "2i", 0.0467, 0.8204, 0.789], ["H", "2i", 0.1593, 0.6237, 0.4323], ["H", "2i", 0.1902, 0.251, 0.7003], ["H", "2i", 0.2422, 0.8981, 0.632], ["H", "2i", 0.3003, 0.7957, 0.4545], ["H", "2i", 0.2802, 0.0035, 0.9277], ["H", "2i", 0.3296, 0.9082, 0.1972], ["H", "2i", 0.3565, 0.0299, 0.4236], ["H", "2i", 0.3731, 0.2338, 0.5248], ["H", "2i", 0.453, 0.2597, 0.0216], ["H", "2i", 0.4341, 0.3845, 0.7375], ["H", "2i", 0.4975, 0.3904, 0.2518], ["C", "2i", 0.0121, 0.3192, 0.3016], ["C", "2i", 0.0204, 0.6258, 0.5977], ["C", "2i", 0.0698, 0.7781, 0.7103], ["C", "2i", 0.0897, 0.7172, 0.1458], ["C", "2i", 0.1286, 0.8443, 0.152], ["C", "2i", 0.1334, 0.6664, 0.5106], ["C", "2i", 0.1812, 0.8205, 0.6226], ["C", "2i", 0.2133, 0.764, 0.5231], ["C", "2i", 0.222, 0.5522, 0.1818], ["C", "2i", 0.2997, 0.8084, 0.1934], ["C", "2i", 0.3085, 0.1353, 0.7225], ["C", "2i", 0.3585, 0.9966, 0.8499], ["C", "2i", 0.386, 0.1634, 0.2197], ["C", "2i", 0.3931, 0.5174, 0.2239], ["C", "2i", 0.4323, 0.6446, 0.2297], ["C", "2i", 0.4108, 0.1254, 0.6239], ["C", "2i", 0.437, 0.0233, 0.3469], ["C", "2i", 0.49, 0.1525, 0.1213], ["O", "2i", 0.0806, 0.4202, 0.0163]], "relaxed_in": "r²SCAN+rVV10", "starting_structure": "a measured one from the Crystallography Open Database"}, "ground_state": {"method": "r²SCAN+rVV10", "program": "dft", "energy_above_hull_meV_per_atom": 232, "band_gap_eV": 3.65, "magnetic_order": "none"}, "notes_on_the_results": {"notes": ["The valence bands are as high at the zone-boundary point k = (0, 0.5, 0), to within 0.01 eV.", "Spin–orbit coupling doesn't change the gap in r²SCAN on this structure, and so is taken not to change HSE06's."]}, "run_times": {"this_property": ["HSE06 single point with band energies (70 atoms, 8 k-points, bands at 7 k-points): 24 s on 32 vCPUs (AMD EPYC).", "r²SCAN single point, 2 runs (70 atoms): 20 s (18 k-points) and 37 s (60 k-points) on 16 vCPUs (Intel Xeon).", "r²SCAN single point with band energies, 2 runs (70 atoms, 18 k-points): 12 s (bands at 23 k-points) and 17 s (bands at 70 k-points) on 16 vCPUs (AMD EPYC).", "r²SCAN+SOC single point with band energies (70 atoms, 18 k-points, with a search for the band edges over many further k-points): 28 s on 16 vCPUs (AMD EPYC).", "Together these used 43 vCPU-minutes.", "Of these, the runs added for a study of the band edges with spin–orbit coupling (methods run: r²SCAN, r²SCAN+SOC) used 30 vCPU-minutes.", "A calculation may also rest on runs that weren't added for it."]}}